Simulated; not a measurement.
{"formula": "AgAsSeO6", "space_group": "P312", "property": "surface energy and band edges", "of": {"face": "(1 0 -1 0)", "terminations": ["AgO2, with As at 1.41 Å beneath it as cut", "Se, with 2 O at 0.18 Å beneath it as cut"]}, "method": {"name": "r²SCAN on a slab, with HSE06 for the band edges that are marked so", "program": "dft", "known_error": "In our tests on ten faces, ionisation energies were on average 0.4 eV off in HSE06 and 0.8 in r²SCAN, and up to 1.1 and 1.7 too low (MgO), and seven faces' affinities 0.3 and 0.4 eV off on average, and up to 0.9 and 1.2; the surface energy is untested."}, "notes": ["The band edges given are the crystal's own.", "Broken Se–O bonds may be left dangling, and a face that rebonds can have a far lower energy and other band edges.", "The surface stress is rough: in our test on one face of a metal, it went from 0.8 to 1.9 N/m with the mesh and the thickness.", "The cut breaks 7.7 Ag–O (2.46 Å) and 7.7 Se–O (1.81 Å) bonds per nm², for the two new faces together.", "The slab's two sides differ, so its energy and stress are their means, and any pair of numbers is in the order of the terminations.", "The slab is bare and stoichiometric. A learned potential (PET-OMat) chose its cut and starting positions, from which r²SCAN relaxed it, with its middle held. A reconstruction may have been missed.", "The remaining notes are on the crystal's structure and ground state.", "r²SCAN puts Cu's and Ag's filled d levels too high, so such a compound's gap is typically 0.8 to 1.5 eV too narrow, and can close."], "caution": "Some of these results are doubtful; see the notes after them.", "structure": {"cell": {"a": 4.823, "c": 5.36}, "sites": [["Ag", "1a", 0, 0, 0], ["As", "1d", "1/3", "2/3", 0.5], ["Se", "1f", "2/3", "1/3", 0.5], ["O", "6l", 0.38, 0.0044, 0.3081]], "relaxed_in": "r²SCAN", "starting_structure": "a calculated one from the Alexandria database", "slab": {"atoms": 90, "thickness_A": 20.9, "surface_cell": {"a": 4.82, "b": 10.72, "gamma": 90.0}}}, "values": {"mean_surface_energy_J_per_m2": 0.77, "ionisation_energy_eV": [7.51, 6.42], "electron_affinity_eV": [6.75, 5.66], "ionisation_energy_hse06_eV": [7.92, 7.39], "electron_affinity_hse06_eV": [5.89, 5.36], "work_function_eV": [7.54, 6.46], "mean_tensile_surface_stress_averaged_over_directions_N_per_m": 0.8, "outer_atoms_move_out_from_slab_middle_A": [{"O": {"least": -0.13, "greatest": 0.06}, "Ag": {"least": -1.0, "greatest": -0.31}}, {"Se": -0.02}]}, "ground_state": {"method": "r²SCAN", "program": "dft", "energy_above_hull_meV_per_atom": 42, "magnetic_order": "none"}, "notes_on_the_results": {"notes": ["Relaxing doubles the face's cell.", "It moves Ag atoms by up to 1.8 Å, so the values are of a face that has rearranged, and may no longer end as it was cut.", "The slab has no gap, because its faces have states of their own or charge passes between them. Moments or a larger reconstruction could open a gap and lower the energy.", "HSE06 was run on a mesh that is coarse for a slab with no gap, so its band edges are less sure.", "HSE06 changes the step in potential across the face by 0.5 eV, far more than usual, so its band edges are less sure.", "Another cut of this face, which the learned potential puts about as low or lower, wasn't calculated to the end or failed a check."]}, "run_times": {"this_property": ["The learned potential PET-OMat, first guess at the structure, which DFT may not use (9 atoms): 8 s on 4 vCPUs (Intel Xeon).", "The learned potential PET-OMat, screening and relaxations of candidate slabs, 3 runs (at most 128 atoms): from 1.8 min (1 face) to 8.2 min (13 faces) on 16 vCPUs, summing to 13 min.", "r²SCAN relaxation in a fixed cell, 8 runs (cell with vacuum): from 36 s (54 atoms, 15 k-points, 5 steps) to 4.8 min (90 atoms, 32 k-points, 10 steps) on 16 vCPUs, summing to 12 min.", "r²SCAN single point, 18 runs: from 11 s (18 atoms, 168 k-points) to 5.5 min (90 atoms, 72 k-points, cell with vacuum) on 16 vCPUs, summing to 29 min.", "r²SCAN single point, 2 runs: 14 s (9 atoms, 264 k-points) and 64 s (18 atoms, 162 k-points) on 4 vCPUs.", "r²SCAN single point with band energies, 2 runs (cell with vacuum): 92 s (72 atoms, 24 k-points, bands at 22 k-points) and 2.6 min (54 atoms, 96 k-points, bands at 29 k-points) on 16 vCPUs (AMD EPYC).", "r²SCAN single point with band energies, 2 runs (9 atoms, bands at 1 k-point): 7 s (6×6×6 k-mesh) and 12 s (180 k-points) on 4 vCPUs.", "HSE06 single point with band energies (9 atoms, 180 k-points, bands at 4 k-points): 34 s on 16 vCPUs (AMD EPYC).", "HSE06 single point, 3 runs (cell with vacuum): from 2.1 min (54 atoms, 8 k-points) to 2.8 min (54 atoms, 10 k-points) on 16 vCPUs, summing to 7.1 min.", "Together these used 18 vCPU-hours.", "These runs were for 4 cuts of its faces together."]}}